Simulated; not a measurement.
{"material": "Os(0001) on MoO₂(010) (tugarinovite structure)", "family": "metal films on metallic oxides", "design": {"metal": "Os(0001)", "substrate": "MoO2(010)"}, "interface": "Os(0001) on MoO₂(010) (tugarinovite structure)", "metal_structure": "hcp", "model": "A clean film on a clean face, at 0 K. It is strained to a common cell with at least six of its atoms to a layer, and never to a smaller one or a multiple of that, even where the two lattices match, so it usually meets the face at many different sites. The work of adhesion is the work to part them, or twice the metal's surface energy if that is less. The contact angle follows from it by the Young–Dupré equation.", "method": "r²SCAN+rVV10 with PAW at 450 eV, in the DFT code. The learned potential PET-MAD searched for the face's reconstruction and the film's placing, and DFT relaxed the lowest that it found, with the ceramic's lower half held and the film's outer layers rigid. There is no dipole correction. Each material's crystal and surface energy, and an insulator's band edges, were calculated once beforehand, and aren't among this design's timed runs.", "check_against_measurements": {"summary": "No measurement of wetting was found for these crystals, so the values are unchecked. On insulating oxides and halides, the same method's changes were 0.73 J/m² off, against 0.84 for predicting none.", "properties": {}}, "known_limit": "There is no Hubbard U, and no spin unless the metal is a magnet, so the oxide's metal ions at the cut face may be poorly described.", "work_of_adhesion_J_per_m2": 2.12, "work_to_part_J_per_m2": 2.12, "work_to_part_before_sides_relax_J_per_m2": 3.98, "work_to_part_by_PET_MAD_J_per_m2": 1.06, "given_back_as_sides_relax_J_per_m2": {"film": 0.21, "ceramic": 1.65}, "contact_angle_degrees": 115, "metal_surface_energy_J_per_m2": 3.64, "ceramic_surface_energy_mean_of_both_faces_J_per_m2": 2.05, "first_layer_above_highest_ceramic_atom_angstrom": 1.73, "first_layer_to_nearest_ceramic_atom": {"Os–O": {"least_angstrom": 2.01, "mean_angstrom": 2.43, "film_atoms": 13, "film_atoms_near_the_least": 7, "near_means_within_angstrom": 0.35}, "Os–Mo": {"least_angstrom": 2.57, "mean_angstrom": 2.94, "film_atoms": 13, "film_atoms_near_the_least": 7, "near_means_within_angstrom": 0.35}}, "in_the_top_angstrom_of_a_cell_of_the_bare_face": "2 O", "area_angstrom2": 80.6, "film_principal_strains": [-0.0095, -0.0307], "angle_as_laid_between_film_shortest_in_plane_bond_and_face_shortest_repeat_degrees": 16.1, "k_mesh": [3, 3, 1], "crystals": ["MoO₂ is indexed in P21/c, with a = 5.522 Å, b = 4.864 Å, c = 5.625 Å, β = 120.2°, as DFT relaxed it. It started from the Materials Project's entry mp-559140, which PET-MAD relaxed first."], "structure_relaxed_by_PET_MAD": {"cell_angstrom": [[-0.076, -9.549, 0.0], [8.4, -4.774, 0.0], [0.0, 0.0, 28.703]], "elements": ["O", "O", "O", "O", "O", "O", "Mo", "Mo", "Mo", "Mo", "Mo", "Mo", "O", "O", "O", "O", "O", "O", "O", "O", "O", "O", "O", "O", "Mo", "Mo", "Mo", "Mo", "Mo", "Mo", "O", "O", "O", "O", "O", "O", "O", "O", "O", "O", "O", "O", "Mo", "Mo", "Mo", "Mo", "Mo", "Mo", "O", "O", "O", "O", "O", "O", "O", "O", "O", "O", "O", "O", "Mo", "Mo", "Mo", "Mo", "Mo", "Mo", "O", "O", "O", "O", "O", "O", "Os", "Os", "Os", "Os", "Os", "Os", "Os", "Os", "Os", "Os", "Os", "Os", "Os", "Os", "Os", "Os", "Os", "Os", "Os", "Os", "Os", "Os", "Os", "Os", "Os", "Os", "Os", "Os", "Os", "Os", "Os", "Os", "Os", "Os", "Os", "Os", "Os", "Os", "Os", "Os", "Os", "Os", "Os", "Os", "Os", "Os", "Os", "Os", "Os", "Os", "Os", "Os"], "positions_angstrom": [[4.262, -11.894, 5.5], [1.488, -7.12, 5.5], [7.113, -7.12, 5.5], [4.842, -9.082, 5.949], [2.067, -4.307, 5.949], [7.616, -13.856, 5.949], [0.717, -8.257, 6.766], [6.342, -8.257, 6.766], [3.568, -3.482, 6.766], [4.694, -10.72, 6.934], [1.92, -5.946, 6.934], [7.545, -5.946, 6.934], [0.892, -0.58, 7.657], [6.441, -10.129, 7.657], [3.667, -5.354, 7.657], [2.376, -7.668, 7.828], [8.002, -7.668, 7.828], [5.151, -12.443, 7.828], [2.436, -2.933, 8.226], [7.986, -12.482, 8.226], [5.211, -7.707, 8.226], [3.534, -10.074, 8.269], [0.76, -5.299, 8.269], [6.385, -5.299, 8.269], [1.974, -1.298, 9.26], [7.523, -10.847, 9.26], [4.749, -6.073, 9.26], [3.581, -8.239, 9.29], [0.807, -3.465, 9.29], [6.356, -13.014, 9.29], [1.909, -9.022, 10.223], [7.534, -9.022, 10.223], [4.76, -4.247, 10.223], [3.154, -6.62, 10.324], [0.379, -1.846, 10.324], [5.928, -11.395, 10.324], [3.183, -1.85, 10.673], [0.337, -6.61, 10.679], [5.967, -6.639, 10.664], [4.725, -9.029, 10.744], [1.936, -4.24, 10.768], [7.489, -13.797, 10.731], [0.786, -8.259, 11.694], [6.414, -8.283, 11.678], [3.635, -3.489, 11.688], [4.697, -10.847, 11.782], [1.915, -6.062, 11.794], [7.553, -6.058, 11.749], [0.86, -0.518, 12.538], [6.434, -10.138, 12.605], [3.675, -5.326, 12.607], [2.448, -7.748, 12.616], [8.002, -7.713, 12.734], [5.2, -12.547, 12.635], [2.447, -2.948, 13.246], [7.968, -12.52, 13.206], [5.233, -7.759, 13.196], [3.614, -10.081, 13.25], [0.811, -5.327, 13.3], [6.445, -5.31, 13.21], [1.992, -1.255, 14.189], [7.471, -10.847, 14.205], [4.767, -6.054, 14.118], [3.6, -8.227, 14.292], [0.736, -3.44, 14.211], [6.32, -13.053, 14.261], [1.748, -8.808, 14.736], [7.225, -8.969, 14.852], [4.52, -4.218, 14.926], [2.898, -6.419, 14.798], [0.115, -1.495, 14.77], [5.512, -11.333, 14.751], [-0.014, -0.832, 16.69], [0.693, -3.367, 16.808], [3.25, -4.052, 16.74], [5.807, -4.858, 16.466], [1.244, -5.934, 16.699], [3.828, -6.672, 16.572], [6.404, -7.398, 16.745], [1.858, -8.54, 16.721], [4.458, -9.239, 16.721], [7.105, -9.898, 16.688], [2.542, -11.099, 16.613], [5.158, -11.715, 16.728], [-0.692, -7.76, 16.642], [6.892, -5.906, 18.794], [-0.863, -3.708, 18.896], [1.749, -4.462, 18.863], [4.327, -5.197, 18.828], [-0.223, -6.28, 18.824], [2.354, -7.029, 18.836], [4.942, -7.75, 18.831], [0.382, -8.859, 18.838], [2.983, -9.596, 18.842], [5.593, -10.326, 18.854], [1.111, -1.857, 18.857], [3.705, -2.616, 18.865], [6.214, -12.904, 18.817], [0.027, -0.779, 21.048], [0.656, -3.35, 21.048], [3.246, -4.085, 21.048], [5.836, -4.819, 21.048], [1.284, -5.921, 21.048], [3.874, -6.656, 21.048], [6.465, -7.39, 21.048], [1.913, -8.492, 21.048], [4.503, -9.226, 21.048], [7.094, -9.961, 21.048], [2.541, -11.063, 21.048], [5.132, -11.797, 21.048], [-0.678, -7.757, 21.048], [6.909, -5.921, 23.203], [-0.862, -3.718, 23.203], [1.728, -4.452, 23.203], [4.319, -5.187, 23.203], [-0.233, -6.288, 23.203], [2.357, -7.023, 23.203], [4.948, -7.757, 23.203], [0.395, -8.859, 23.203], [2.986, -9.594, 23.203], [5.576, -10.328, 23.203], [1.1, -1.881, 23.203], [3.69, -2.616, 23.203], [6.205, -12.899, 23.203]]}, "structure_relaxed_by_DFT": {"cell_angstrom": [[-0.076, -9.549, 0.0], [8.4, -4.774, 0.0], [0.0, 0.0, 28.703]], "elements": ["O", "O", "O", "O", "O", "O", "Mo", "Mo", "Mo", "Mo", "Mo", "Mo", "O", "O", "O", "O", "O", "O", "O", "O", "O", "O", "O", "O", "Mo", "Mo", "Mo", "Mo", "Mo", "Mo", "O", "O", "O", "O", "O", "O", "O", "O", "O", "O", "O", "O", "Mo", "Mo", "Mo", "Mo", "Mo", "Mo", "O", "O", "O", "O", "O", "O", "O", "O", "O", "O", "O", "O", "Mo", "Mo", "Mo", "Mo", "Mo", "Mo", "O", "O", "O", "O", "O", "O", "Os", "Os", "Os", "Os", "Os", "Os", "Os", "Os", "Os", "Os", "Os", "Os", "Os", "Os", "Os", "Os", "Os", "Os", "Os", "Os", "Os", "Os", "Os", "Os", "Os", "Os", "Os", "Os", "Os", "Os", "Os", "Os", "Os", "Os", "Os", "Os", "Os", "Os", "Os", "Os", "Os", "Os", "Os", "Os", "Os", "Os", "Os", "Os", "Os", "Os", "Os", "Os"], "positions_angstrom": [[4.262, -11.894, 5.5], [1.488, -7.12, 5.5], [7.113, -7.12, 5.5], [4.842, -9.082, 5.949], [2.067, -4.307, 5.949], [7.616, -13.856, 5.949], [0.717, -8.257, 6.766], [6.342, -8.257, 6.766], [3.568, -3.482, 6.766], [4.694, -10.72, 6.934], [1.92, -5.946, 6.934], [7.545, -5.946, 6.934], [0.892, -0.58, 7.657], [6.441, -10.129, 7.657], [3.667, -5.354, 7.657], [2.376, -7.668, 7.828], [8.002, -7.668, 7.828], [5.151, -12.443, 7.828], [2.436, -2.933, 8.226], [7.986, -12.482, 8.226], [5.211, -7.707, 8.226], [3.534, -10.074, 8.269], [0.76, -5.299, 8.269], [6.385, -5.299, 8.269], [1.974, -1.298, 9.26], [7.523, -10.847, 9.26], [4.749, -6.073, 9.26], [3.581, -8.239, 9.29], [0.807, -3.465, 9.29], [6.356, -13.014, 9.29], [1.909, -9.022, 10.223], [7.534, -9.022, 10.223], [4.76, -4.247, 10.223], [3.154, -6.62, 10.324], [0.379, -1.846, 10.324], [5.928, -11.395, 10.324], [3.174, -1.839, 10.689], [0.326, -6.609, 10.685], [5.957, -6.635, 10.672], [4.712, -9.018, 10.746], [1.928, -4.233, 10.757], [7.487, -13.793, 10.73], [0.778, -8.264, 11.696], [6.402, -8.289, 11.677], [3.62, -3.485, 11.691], [4.699, -10.84, 11.787], [1.913, -6.064, 11.778], [7.552, -6.057, 11.746], [0.886, -0.519, 12.531], [6.435, -10.12, 12.58], [3.664, -5.306, 12.59], [2.462, -7.768, 12.59], [8.018, -7.742, 12.684], [5.214, -12.561, 12.62], [2.463, -2.963, 13.242], [8.007, -12.534, 13.205], [5.222, -7.742, 13.2], [3.607, -10.114, 13.242], [0.81, -5.339, 13.248], [6.437, -5.318, 13.161], [1.973, -1.292, 14.165], [7.506, -10.853, 14.206], [4.748, -6.035, 14.082], [3.6, -8.238, 14.275], [0.742, -3.474, 14.189], [6.338, -13.053, 14.204], [1.765, -8.828, 14.716], [7.209, -8.966, 14.809], [4.53, -4.205, 14.91], [2.882, -6.414, 14.788], [0.101, -1.522, 14.726], [5.552, -11.343, 14.732], [0.022, -0.82, 16.658], [0.726, -3.329, 16.752], [3.303, -4.027, 16.696], [5.825, -4.826, 16.406], [1.26, -5.917, 16.602], [3.875, -6.678, 16.515], [6.45, -7.372, 16.711], [1.877, -8.522, 16.697], [4.481, -9.2, 16.692], [7.128, -9.876, 16.656], [2.585, -11.042, 16.654], [5.174, -11.697, 16.703], [-0.659, -7.729, 16.622], [6.909, -5.88, 18.76], [-0.833, -3.681, 18.846], [1.749, -4.442, 18.801], [4.346, -5.172, 18.808], [-0.195, -6.264, 18.784], [2.37, -6.991, 18.812], [4.968, -7.725, 18.79], [0.395, -8.833, 18.803], [3.015, -9.568, 18.824], [5.606, -10.305, 18.824], [1.132, -1.841, 18.84], [3.716, -2.594, 18.822], [6.243, -12.882, 18.798], [0.044, -0.758, 20.973], [0.673, -3.328, 20.973], [3.263, -4.063, 20.973], [5.853, -4.798, 20.973], [1.301, -5.899, 20.973], [3.892, -6.634, 20.973], [6.482, -7.368, 20.973], [1.93, -8.47, 20.973], [4.52, -9.205, 20.973], [7.111, -9.939, 20.973], [2.558, -11.041, 20.973], [5.149, -11.776, 20.973], [-0.661, -7.736, 20.973], [6.926, -5.899, 23.129], [-0.845, -3.696, 23.129], [1.746, -4.43, 23.129], [4.336, -5.165, 23.129], [-0.216, -6.267, 23.129], [2.374, -7.001, 23.129], [4.965, -7.736, 23.129], [0.412, -8.837, 23.129], [3.003, -9.572, 23.129], [5.593, -10.306, 23.129], [1.117, -1.859, 23.129], [3.707, -2.594, 23.129], [6.222, -12.877, 23.129]]}, "run_times": ["search of a film's placings with PET-MAD (124 atoms): 257 s on 16 vCPUs (AMD EPYC).", "r²SCAN+rVV10 relaxation of a slab, 6 runs (52 to 124 atoms): 44 to 896 s each on 16 vCPUs (AMD EPYC)."]}